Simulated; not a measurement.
{"formula": "HfZr3", "space_group": "P6_3/mmc", "property": "electric field gradients and quadrupole couplings", "method": {"name": "r²SCAN", "program": "dft", "known_error": "In our tests on 74 crystals, 83 quadrupole couplings of various elements lay typically 10% from the measured ones, and within 25% four times in five, though small ones can be far off."}, "notes": ["The gradients are for atoms at rest. Vzz is the tensor's principal value of largest size. A coupling is the size of eQVzz/h, for the isotope's tabulated quadrupole moment Q (Stone, IAEA, INDC(NDS)-0833, 2021).", "Spin–orbit coupling is left out, which can move the gradients at and beside Hf. In our tests it moved some heavy elements' by next to nothing, and Bi's in Bi₂Se₃ by over half."], "caution": "Some of these results are doubtful; see the notes after them.", "structure": {"cell": {"a": 6.471, "c": 5.125}, "sites": [["Hf", "2c", "1/3", "2/3", 0.25], ["Zr", "6h", 0.8327, 0.6654, 0.25]], "relaxed_in": "r²SCAN", "starting_structure": "a calculated one from the Materials Project"}, "values": {"sites": {"Hf": {"Vzz_1e21_V_per_m2": 9.17, "asymmetry": 0.0, "Vzz_axis": "along c", "isotope": "177Hf", "quadrupole_coupling_size_MHz": 747, "highest_NQR_line_MHz": 160}, "Zr": {"Vzz_1e21_V_per_m2": 4.7, "asymmetry": 0.18, "isotope": "91Zr", "quadrupole_coupling_size_MHz": 20.0, "highest_NQR_line_MHz": 5.96}}}, "ground_state": {"method": "r²SCAN", "program": "dft", "energy_above_hull_meV_per_atom": 34, "magnetic_order": "none"}, "notes_on_the_results": {"notes": ["At Zr, a coarser mesh of k-points may change the gradient by up to a quarter, or by 0.04 × 10²¹ V/m² where it is small."]}, "run_times": {"this_property": ["r²SCAN single point with electric field gradients (8 atoms, 2,704 k-points): 14 s on 16 vCPUs (AMD EPYC).", "r²SCAN single point with electric field gradients (8 atoms, 1,300 k-points): 25 s on 4 vCPUs (AMD EPYC).", "Together these used 5.4 vCPU-minutes."]}}